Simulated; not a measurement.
{"formula": "CeFeW3O12", "space_group": "P-1", "property": "a calculation that gave no result", "of": {"calculation": "relaxation and ground state"}, "method": {"name": "r²SCAN+U (U = 1 eV on Ce, 2.5 eV on Fe and 3 eV on W)", "program": "dft"}, "structure": {"cell": {"a": 7.516, "b": 7.565, "c": 16.547, "alpha": 101.07, "beta": 95.87, "gamma": 98.84}, "sites": [["Ce", "2i", 0.0146, 0.2076, 0.3334], ["Ce", "2i", 0.3842, 0.6365, 0.3318], ["Fe", "2i", 0.2135, 0.0401, 0.0007], ["Fe", "2i", 0.2948, 0.4593, 0.9991], ["W", "2i", 0.0042, 0.358, 0.1414], ["W", "2i", 0.0682, 0.2878, 0.5917], ["W", "2i", 0.0755, 0.7898, 0.1454], ["W", "2i", 0.427, 0.7132, 0.8493], ["W", "2i", 0.4799, 0.7949, 0.5926], ["W", "2i", 0.484, 0.1444, 0.8518], ["O", "2i", 0.0024, 0.1382, 0.0672], ["O", "2i", 0.0141, 0.9225, 0.38], ["O", "2i", 0.0206, 0.3817, 0.7979], ["O", "2i", 0.0409, 0.2599, 0.482], ["O", "2i", 0.0681, 0.9934, 0.2146], ["O", "2i", 0.0702, 0.5462, 0.3671], ["O", "2i", 0.1174, 0.5135, 0.0745], ["O", "2i", 0.1278, 0.2331, 0.934], ["O", "2i", 0.1754, 0.7279, 0.7947], ["O", "2i", 0.1833, 0.3654, 0.2213], ["O", "2i", 0.2499, 0.8795, 0.0757], ["O", "2i", 0.2521, 0.6151, 0.9209], ["O", "2i", 0.2761, 0.7497, 0.6368], ["O", "2i", 0.3028, 0.1387, 0.777], ["O", "2i", 0.3051, 0.357, 0.6261], ["O", "2i", 0.3244, 0.7649, 0.2043], ["O", "2i", 0.3498, 0.3309, 0.372], ["O", "2i", 0.3751, 0.2647, 0.0674], ["O", "2i", 0.3803, 0.9873, 0.9218], ["O", "2i", 0.423, 0.7239, 0.483], ["O", "2i", 0.429, 0.9663, 0.3787], ["O", "2i", 0.4557, 0.5158, 0.7817], ["O", "2i", 0.4762, 0.1103, 0.2047], ["O", "2i", 0.4945, 0.3638, 0.9314]], "relaxed_in": null, "starting_structure": "a calculated one from the Open Quantum Materials Database"}, "notes_on_the_results": {"notes": ["It was stopped before it finished."]}, "run_times": {"relaxation_and_ground_state": ["The learned potential PET-OMat, first guess at the structure, which DFT may not use (68 atoms): 21 s on 4 vCPUs (Intel Xeon).", "r²SCAN+U single point, 36 runs: from 2.8 min (68 atoms, 12 k-points, spin-polarised) to 87 min (68 atoms, 24 k-points, light settings) on 16 vCPUs, summing to 17 h.", "r²SCAN+U single point, 14 runs (spin-polarised): from 5.7 min (68 atoms, 24 k-points, light settings) to 4.8 h (136 atoms, 12 k-points, light settings) on 32 vCPUs, summing to 11 h.", "r²SCAN+U search for the lowest filling of the orbitals, 2 runs (68 atoms, 4 k-points, spin-polarised, light settings): 19 to 23 min each on 16 vCPUs.", "r²SCAN+U relaxation, 2 runs (68 atoms, spin-polarised): 31 min (24 k-points, 6 steps) and 6.2 h (50 k-points, 13 steps) on 16 vCPUs (Intel Xeon).", "r²SCAN+U relaxation, with its SCF unconverged (68 atoms, 50 k-points, spin-polarised): 29 min on 16 vCPUs (AMD EPYC).", "r²SCAN+U relaxation, out of memory (68 atoms, 50 k-points, spin-polarised): 14 s on 32 vCPUs (Intel Xeon).", "r²SCAN+U single point, with its SCF unconverged, 3 runs (spin-polarised): from 30 min (68 atoms, 64 k-points) to 36 min (136 atoms, 16 k-points, light settings) on 32 vCPUs (Intel Xeon), summing to 1.7 h.", "r²SCAN+U single point, with its SCF unconverged, 6 runs (spin-polarised): from 27 min (68 atoms, 24 k-points, light settings) to 50 min (136 atoms, 12 k-points, light settings) on 16 vCPUs (Intel Xeon), summing to 4.0 h.", "Together these used 868 vCPU-hours."]}}